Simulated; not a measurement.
{"formula": "Ni2SiO4", "space_group": "Fd-3m", "property": "the elastic constants, and the bulk, shear and Young's moduli", "method": {"name": "small strains, starting from the crystal as relaxed in MS2", "program": "VASP 6.6.1", "run_in": "MS2", "as_run": ["VASP strained the relaxed crystal, in MS2."], "in_general": "The cell is strained slightly along each independent direction, its atoms are relaxed, and the elastic constants are read from the stresses, in the ground state's own method and magnetic order. The moduli are Hill's means for a dense polycrystal at 0 K. They say how a perfect crystal gives at first, and nothing of when it yields or breaks. Our DFT code, VASP or ABINIT gives the forces and stresses, and our own scripts fit the constants to them. Outside our DFT code they also relax the atoms, and they correct VASP's stress for its cutoff."}, "notes": ["VASP strained the relaxed crystal, in MS2."], "values": {"bulk_modulus_in_GPa": 225, "shear_modulus_in_GPa": 101, "Young's_modulus_in_GPa": 264}, "structure": {"origin_choice": 2, "cell": {"a": 8.034}, "sites": [["Ni", "16c", 0, 0, 0], ["Si", "8b", 0.375, 0.375, 0.375], ["O", "32e", 0.256, 0.256, 0.256]], "relaxed_in": "MS2", "starting_structure": "a measured one from the Crystallography Open Database"}, "notes_on_the_results": {"notes": ["Elastic constants in GPa (atoms relaxed under strains of about 1%, averaged over magnetic domains): C₁₁ = 370, C₁₂ = 153, C₄₄ = 96.8.", "A polycrystal, by Hill's mean: bulk modulus 225 GPa, shear modulus 101 GPa, Young's modulus 264 GPa, Poisson's ratio 0.30."]}, "run_times": {"this_calculation": ["The learned potential PET-OMat, finite-difference Hessian to precondition DFT's relaxation, 5 runs (28 atoms): 16 to 20 s each on 4 vCPUs (AMD EPYC), summing to 89 s.", "VASP, MS2 relaxation in a fixed cell for the elastic constants, 2 runs (28 atoms, 72 k-points, spin-polarised): 40 min (3 steps) and 47 min (5 steps) on 32 vCPUs (AMD EPYC).", "VASP, MS2 relaxation in a fixed cell for the elastic constants, 3 runs (28 atoms, 72 k-points, spin-polarised): from 74 min (2 steps) to 3.4 h (14 steps) on 16 vCPUs (AMD EPYC), summing to 7.4 h.", "Together these used 165 vCPU-hours."]}}